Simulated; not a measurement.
{"formula": "CrPd5Au2", "space_group": "I4/mmm", "property": "relaxed structure and formation energy", "method": {"name": "r²SCAN", "program": "dft", "known_error": "On magnetic metals in our tests, it missed measured formation enthalpies by 0.08 eV per atom and volumes by 2% on average. Its competing phases and elements may have used any of our builds. Put on one zero, their energies agreed within 0.13 meV per atom in nine of ten, but about one magnetic run in fifty ended in another state."}, "notes": ["A learned potential took the relaxation's first steps, and DFT finished it. No distortion of lower symmetry was looked for, except any that an order of spins or orbitals brings, so the crystal may be unstable against one.", "The values with spin–orbit coupling rest on a further run, with no atom moved and the spins started along c. All the others leave it out.", "The hull is built from a list of measured and predicted phases of these elements, in the same method. Most of those were relaxed by a learned potential and then loosely by DFT, which in a few left the potential's cell as it was.", "In our tests the cohesive energies of 22 transition metals missed by 0.4 eV per atom on average, and a compound carries its elements' errors in proportion.", "The states at the Fermi level are averaged over about 0.1 eV.", "A label such as Pd1 counts that element's sites, in the structure's order.", "The formation energy is relative to antiferromagnetic bcc Cr, fcc Pd (ferromagnetic in r²SCAN, unlike the real metal; the moments lower that metal by about 10 meV per Pd atom) and fcc Au.", "Our list of phases has no other structure of this formula, so none was compared.", "r²SCAN puts the magnetic metals Cr, Fe and Co too low in energy beside many of their compounds, so one that has been made can seem unstable, most of all where that element is among its competing phases. In our tests, the formation energies of CoSb, Co₂P, Zr₂Co, HfCo₂, FeGe, FeSi and Cr₃Si lay about 0.1 to 0.2 eV per atom above measured ones, but those of Pt's alloys with Cr or Fe (CrPt₃, FePt, FePt₃ and Fe₃Pt) lay about as far below.", "r²SCAN can give a metal moments that are too large, or that the real one lacks, and can choose the wrong order."], "structure": {"cell": {"a": 5.631, "c": 7.829}, "sites": [["Cr", "2a", 0, 0, 0], ["Pd", "2b", 0, 0, 0.5], ["Pd", "8f", 0.25, 0.25, 0.25], ["Au", "4c", 0, 0.5, 0]], "relaxed_in": "r²SCAN", "before_relaxation": {"source": "a calculated one from the Alexandria database", "space_group": "I4/mmm", "cell": {"a": 5.695, "c": 7.858}, "sites": [["Cr", "2a", 0, 0, 0], ["Pd", "2b", 0, 0, 0.5], ["Pd", "8f", 0.25, 0.25, 0.25], ["Au", "4c", 0, 0.5, 0]]}}, "values": {"formation_energy_eV_per_atom": -0.125, "energy_above_hull_meV_per_atom": 11, "cohesive_energy_eV_per_atom": 3.98, "band_gap_eV": 0.0, "states_at_fermi_level_per_eV_per_atom": 0.86, "unenhanced_sommerfeld_coefficient_mJ_per_K2_per_mol_of_atoms": 2.03, "density_g_per_cm3": 13.08, "volume_Å3_per_atom": 15.52, "magnetic_order": "ferromagnetic", "kind_of_order_is_decided_in_this_method": true, "net_moment_μB_per_formula_unit": 4.07, "formation_energy_with_spin_orbit_eV_per_atom": -0.133, "band_gap_with_spin_orbit_eV": 0.0, "states_at_fermi_level_with_spin_orbit_per_eV_per_atom": 0.87, "dimensions_of_bonding": 3, "is_polar": false, "nearest_neighbours_Å": {"Cr–Pd": 2.79, "Pd–Au": 2.79, "Pd–Pd": 2.79}, "neighbours": {"Cr": "8 Pd at 2.79 Å and 4 Au at 2.82 Å [cuboctahedron]", "Pd1": "8 Pd at 2.79 Å and 4 Au at 2.82 Å [cuboctahedron]", "Pd2": "6 Pd (2 at 2.79 and 4 at 2.82 Å), 2 Cr at 2.79 Å and 4 Au at 2.79 Å [cuboctahedron]", "Au": "10 Pd (8 at 2.79 and 2 at 2.82 Å) and 2 Cr at 2.82 Å [cuboctahedron]"}, "shortest_distances_of_other_pairs_Å": {"Au–Au": 3.91}, "lowest_mixture_of_other_formulas": [{"formula": "PdAu", "space_group": "I4_1/amd", "share_of_atoms": 0.5, "formation_energy_eV_per_atom": -0.111, "structure_is_from": "our own calculations"}, {"formula": "CrPd3", "space_group": "Pm-3m", "share_of_atoms": 0.5, "formation_energy_eV_per_atom": -0.161, "structure_is_from": "the Materials Project"}], "energy_above_that_mixture_meV_per_atom": 11}, "run_times": {"relaxation_and_ground_state": ["The learned potential PET-OMat, first guess at the structure, which DFT may not use (8 atoms): 7 s on 4 vCPUs (Intel Xeon).", "r²SCAN single point, 6 runs (spin-polarised): from 9 s (8 atoms, 75 k-points) to 28 s (8 atoms, 9×9×9 k-mesh) on 4 vCPUs (AMD EPYC), summing to 1.8 min.", "r²SCAN single point, 6 runs (spin-polarised): from 11 s (8 atoms, 1,024 k-points) to 2.2 min (32 atoms, 256 k-points) on 16 vCPUs, summing to 4.5 min.", "r²SCAN relaxation, 5 runs (spin-polarised, 4 steps): from 10 s (8 atoms, 7×7×7 k-mesh) to 3.2 min (32 atoms, 256 k-points) on 16 vCPUs (AMD EPYC), summing to 6.3 min.", "r²SCAN single point with band energies (8 atoms, 1,024 k-points, bands at 163 k-points, spin-polarised): 20 s on 16 vCPUs (AMD EPYC).", "r²SCAN single point with density of states (8 atoms, 6×6×6 k-mesh, 12×12×12 k-mesh for the density of states, spin-polarised): 13 s on 16 vCPUs (AMD EPYC).", "r²SCAN+SOC single point with density of states (8 atoms, 6×6×6 k-mesh, 12×12×12 k-mesh for the density of states): 30 s on 16 vCPUs (AMD EPYC).", "Together these used 3.3 vCPU-hours."]}}